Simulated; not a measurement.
{"formula": "SrTi(PO4)2", "space_group": "C2/c", "property": "band gap", "method": {"name": "HSE06, without phonons or spin–orbit coupling, but for the values that name the coupling", "program": "dft", "known_error": "In our tests on 35 oxides of early transition metals to which it gave over 4 eV, HSE06's gap was always wider than the measured one, mostly an edge of absorption, by 1.0 eV on average."}, "notes": ["Coordinates of k are in the reciprocal axes of the conventional cell."], "values": {"band_gap_eV": 4.54, "gap_type": "indirect, but nearly direct", "valence_top_at": "zone-boundary point k = (1, 0, 0)", "conduction_bottom_at": "Γ", "least_direct_gap_eV": 4.56, "least_direct_gap_at": "zone-boundary point k = (1, 0, 0)", "band_gap_with_spin_orbit_eV": 4.54}, "measured": ["Measured on SrTi(PO4)2 (phase not stated): optical gap 3.6 eV (UV absorption edge, UV-Vis absorption)."], "structure": {"cell": {"a": 16.503, "b": 5.185, "c": 8.155, "beta": 116.66}, "sites": [["Sr", "4e", 0, 0.6837, 0.25], ["Ti", "4c", 0.25, 0.25, 0], ["P", "8f", 0.1422, 0.2375, 0.2559], ["O", "8f", 0.0482, 0.2826, 0.1037], ["O", "8f", 0.1455, 0.0227, 0.8525], ["O", "8f", 0.1654, 0.4591, 0.3986], ["O", "8f", 0.2164, 0.2307, 0.1916]], "relaxed_in": "r²SCAN", "starting_structure": "a measured one from the Crystallography Open Database"}, "ground_state": {"method": "r²SCAN", "program": "dft", "energy_above_hull_meV_per_atom": 0, "band_gap_eV": 3.23, "magnetic_order": "none"}, "notes_on_the_results": {"notes": ["Spin–orbit coupling doesn't change the gap in r²SCAN on this structure, and so is taken not to change HSE06's."]}, "run_times": {"this_property": ["HSE06 single point (24 atoms, 16 k-points): 29 s on 16 vCPUs (AMD EPYC).", "r²SCAN+SOC single point with band energies (24 atoms, 36 k-points, with a search for the band edges): 5.4 min on 16 vCPUs (AMD EPYC).", "Together these used 94 vCPU-minutes.", "Of these, the runs added for a study of the band edges with spin–orbit coupling used 86 vCPU-minutes."]}}